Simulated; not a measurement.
{"formula": "Ba3SrAs2N", "space_group": "Immm", "property": "altermagnetism and spin splitting", "method": {"name": "r²SCAN+rVV10", "program": "dft", "known_error": "Its classing of a given order agreed with a second analysis for all 137 antiferromagnets in our tests, so it is as sure as the calculated order and structure."}, "notes": ["In the calculated order, spins are opposed in half of the N–N pairs at 4.94 Å and in half at 5.13 Å. The real crystal's pattern can be another."], "caution": "The crystal's structure or ground state is in some doubt; see the notes after the results.", "values": {"is_altermagnet": false, "largest_spin_moment_within_a_sphere_μB": 0.22}, "structure": {"cell": {"a": 4.939, "b": 5.127, "c": 17.211}, "sites": [["Ba", "2a", 0, 0, 0], ["Ba", "4j", 0.5, 0, 0.172], ["Sr", "2c", 0.5, 0.5, 0], ["As", "4j", 0.5, 0, 0.366], ["N", "2b", 0, 0.5, 0.5]], "relaxed_in": "r²SCAN+rVV10", "starting_structure": "a calculated one from the Alexandria database"}, "ground_state": {"method": "r²SCAN+rVV10", "program": "dft", "energy_above_hull_meV_per_atom": 70, "magnetic_order": "antiferromagnetic", "kind_of_order_is_decided_in_this_method": false}, "notes_on_the_results": {"notes": ["It isn't an altermagnet, since a translation takes one spin's atoms to the other's, which makes the two spins' bands the same at every k-point. None of the orders that were searched is one.", "The remaining notes are on the crystal's structure and ground state.", "The magnetic order is undecided, since the lowest states are too close to rank with confidence. Only some starts reach its moments, and DFT often gives such a metal moments that the real one lacks, so this one's may not be real."]}}